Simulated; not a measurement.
{"formula": "NdScO3", "space_group": "Pnma", "property": "the f ion's valence, multiplet and levels, and the gap that they leave", "method": {"name": "the Hubbard-I limit, starting from the crystal as relaxed in r²SCAN", "program": "Elk 10.2.4; Quantum ESPRESSO 7.5 for the free ion's tabulated level and orbital", "run_in": "PBEsol", "as_run": ["Hubbard-I limit, from all-electron PBEsol without spin in Elk, with Nd's 4f electrons held in its core. The model omits their mixing with the bands, and their crystal field. The count is changed on every Nd at once, so a dilute one's levels may differ."], "by_quantity": ["effective moment of the f ion: the free ion's multiplets, at 300 K", "position of the lowest empty 4f level, valence of the f ion: Hubbard-I limit"], "in_general": "All-electron PBEsol holds the f electrons in the core. Half an electron more or fewer gives the energy to gain or lose one. The free ion's multiplets are added, scaled to the lanthanides' measured spectra and ionisation energies (NIST). Mixing, crystal field and relaxation are left out. The loss energy is within 0.4 eV of EuO's and Ce₂O₃'s measured gaps, the gain energy 1 eV under Eu₂O₃'s (arXiv:1203.6771, cond-mat/0503667). Elk gives the crystal's levels, Quantum ESPRESSO the free ion's level and orbital, and TRIQS its multiplets. Our own scripts integrate the orbital's repulsion, add these up and choose the valence.", "caveats": ["PBEsol puts the filled bands too high.", "The f level, and any gap that it sets, moves by about 0.3 eV with the size of the sphere in which the f electrons are held.", "Our PAW files hold the 4f electrons of Nd in the core, as those of a trivalent ion, so its 4f moments and levels are left out unless a method treats that shell by name."]}, "notes": ["Hubbard-I limit, from all-electron PBEsol without spin in Elk, with Nd's 4f electrons held in its core. The model omits their mixing with the bands, and their crystal field. The count is changed on every Nd at once, so a dilute one's levels may differ."], "structure": {"cell": {"a": 5.8, "b": 8.02, "c": 5.579}, "sites": [["Nd", "4c", 0.0562, 0.25, 0.4844], ["Sc", "4a", 0, 0, 0], ["O", "4c", 0.4602, 0.25, 0.6081], ["O", "8d", 0.2002, 0.5572, 0.6991]], "relaxed_in": "r²SCAN", "starting_structure": "a measured one from the Crystallography Open Database"}, "values": {"f_ion's_valence_in_the_Hubbard-I_limit": 3, "energy_to_lift_an_f_electron_into_the_empty_bands_in_the_Hubbard-I_limit_in_eV": 6.8, "energy_to_bring_an_electron_from_the_filled_bands_into_the_f_shell_in_the_Hubbard-I_limit_in_eV": 5.4, "gap_in_the_Hubbard-I_limit_where_it_is_zero_or_a_4f_level_sets_it_in_eV": null, "PBEsol_gap_of_the_bands_other_than_f_at_the_valence_in_the_Hubbard-I_limit_in_eV": 4.4, "free_f_ion's_effective_moment_at_300_K_in_μB": 3.7}, "notes_on_the_results": {"notes": ["Nd is trivalent here, with three 4f electrons. For each Nd, it would cost 6.8 eV to lift one into the empty bands and 5.4 eV to bring one in from the filled bands.", "With trivalent Nd, the other bands have a gap of 4.4 eV, which PBEsol usually makes 1 to 2 eV too small. PBEsol puts the filled bands too high. With Eu³⁺ filling the cells of 15 hosts, the cost of gaining an electron came out 0.2 to 2 eV under the peak of its charge-transfer absorption in them (Dorenbos, J. Mater. Chem. C 11, 8129, 2023), and least so beside Ti, V or S. The 4f levels lie outside that gap, though they may lie just inside the true one.", "Before rounding, the two costs add up to 12.2 eV. Of that, 4.4 eV is the bands' gap, and +0.8 eV comes from Hund's rules and spin–orbit coupling. The other 7.0 eV is mostly the screened repulsion U between evenly spread 4f electrons, and partly the Fermi level's shift as the other bands fill or empty.", "The free ion's ground multiplet is ⁴I9/2, with g = 0.73 and a saturated moment of 3.3 μB, and the next lies 236 meV higher. Its effective moment at 300 K is 3.7 μB.", "Leaving the ion in an excited multiplet gives further strong peaks, which cost up to 1.9 eV more in inverse photoemission (for the strongest peak)."]}, "run_times": {"this_calculation": ["Elk, PBEsol all-electron ground state with f electrons in the core, 3 runs (20 atoms): 5.5 to 6.0 min each on 16 vCPUs, summing to 17 min."]}}